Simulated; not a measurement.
{"formula": "SrCu2Ga5", "space_group": "Immm", "property": "surface energy and work function", "of": {"face": "(0 1 1)", "terminations": ["Sr, with Ga at 0.92 Å beneath it as cut", "Ga, with Cu at 0.57 Å beneath it as cut"]}, "method": {"name": "r²SCAN on a slab", "program": "dft", "known_error": "In our r²SCAN tests, work functions were 0.2 eV too low on average and up to 0.7 (37 faces of 16 crystals), and five elements' mean surface energies within 21% of measurement; compounds' are untested."}, "notes": ["The surface stress is rough: in our test on one face of a metal, it went from 0.8 to 1.9 N/m with the mesh and the thickness.", "The cut breaks 28.4 Sr–Ga (3.35 to 3.70 Å), 8.1 Cu–Ga (2.45 Å), 8.1 Ga–Ga (2.95 Å) and 8.1 Sr–Cu (3.27 Å) bonds per nm², for the two new faces together.", "The slab's two sides differ, so its energy and stress are their means, and any pair of numbers is in the order of the terminations.", "The slab is bare and stoichiometric. A learned potential (PET-OMat) chose its cut and starting positions, from which r²SCAN relaxed it, with its middle held. A reconstruction may have been missed, and no other thickness was tried."], "structure": {"cell": {"a": 4.059, "b": 7.093, "c": 9.868}, "sites": [["Sr", "2a", 0, 0, 0], ["Cu", "4j", 0.5, 0, 0.2592], ["Ga", "2d", 0.5, 0, 0.5], ["Ga", "8l", 0, 0.1894, 0.3491]], "relaxed_in": "r²SCAN", "starting_structure": "a calculated one from the Alexandria database", "slab": {"atoms": 24, "thickness_A": 17.3, "surface_cell": {"a": 4.06, "b": 6.41, "gamma": 71.5}}}, "values": {"mean_surface_energy_J_per_m2": 1.06, "work_function_eV": [2.27, 4.55], "mean_tensile_surface_stress_averaged_over_directions_N_per_m": 0.7, "outer_atoms_move_out_from_slab_middle_A": [{"Sr": -0.25}, {"Ga": 0.13}]}, "ground_state": {"method": "r²SCAN", "program": "dft", "energy_above_hull_meV_per_atom": 43, "magnetic_order": "none"}, "notes_on_the_results": {"notes": ["Another cut of this face gives 1.02 J/m².", "The remaining notes are on the crystal's structure and ground state.", "The crystal's relaxation began in space group C2/m with 8 atoms in the primitive cell, and ended within 0.03 Å of the higher symmetry of space group Immm."]}, "run_times": {"this_property": ["The learned potential PET-OMat, first guess at the structure, which DFT may not use (8 atoms): 10 s on 4 vCPUs (AMD EPYC).", "The learned potential PET-OMat, screening and relaxations of candidate slabs, 3 runs (at most 112 atoms): from 25 s (1 face) to 5.8 min (13 faces) on 16 vCPUs, summing to 7.1 min.", "r²SCAN relaxation in a fixed cell, 4 runs (cell with vacuum, 5 steps): from 67 s (48 atoms, 30 k-points) to 1.9 min (40 atoms, 36 k-points) on 16 vCPUs, summing to 6.0 min.", "r²SCAN single point, 8 runs: from 11 s (8 atoms, 1,536 k-points) to 2.4 min (48 atoms, 63 k-points, cell with vacuum) on 16 vCPUs, summing to 10 min.", "Together these used 6.2 vCPU-hours.", "These runs were for 4 cuts of its faces together."]}}